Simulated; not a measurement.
{"series": "Ions by the loss of Et from SiEtₙCl, in the gas", "what_changes": "the number of Et ligands, n", "about": "These values are gathered from the members' own records, and the series may have further members that aren't given here. A pair of members is compared in the methods that have both. The methods disagree on it if two put it in opposite orders, each by more than any stated margin, and it's otherwise too close to tell if one is within that margin. Signs are counted likewise. A percentage is null where the mean size is within the margin. Agreement between methods doesn't show that they're right.", "quantities": [{"quantity": "the threshold at 0 K of dissociative attachment, with the electron on what is lost, in eV", "methods_and_checks": ["A threshold is the least energy that an electron has to bring for the parts at rest, with no barrier or resonance calculated, and a negative one means that the step gives out energy. Single points in PySCF, in a triple-zeta basis with diffuse functions (quadruple zeta for CCSD(T)), on ωB97X-D3(BJ) structures, with a shared spin–orbit shift and, unless the value is vertical, zero-point energy. A member may never have been made. Each ion has the lowest form that any start reached. Other isomers weren't searched for, and may lie lower. Thresholds of attachment aren't checked against measurements."], "members": [{"member": "e⁻ + SiEtCl → SiCl + C2H5⁻", "ωB97M-V": 3.26, "PBE0-D3(BJ)": 3.23, "r²SCAN-D4": 3.12, "B2GP-PLYP-D3(BJ)": 3.22, "CCSD(T)": 3.18}, {"member": "e⁻ + SiEt2Cl → SiEtCl + C2H5⁻", "ωB97M-V": 2.35, "PBE0-D3(BJ)": 2.73, "r²SCAN-D4": 2.75, "B2GP-PLYP-D3(BJ)": 2.58, "CCSD(T)": 2.44}, {"member": "e⁻ + SiEt3Cl → SiEt2Cl + C2H5⁻", "ωB97M-V": 4.11, "PBE0-D3(BJ)": 4.0, "r²SCAN-D4": 3.87, "B2GP-PLYP-D3(BJ)": 4.05, "CCSD(T)": 4.04}], "agreement": {"margin": 0.05, "all methods": {"on_each_member's_sign": {"agree": 3, "disagree": 0}, "on_each_pair's_order": {"agree": 3, "disagree": 0}}, "PBE0-D3(BJ) against ωB97M-V": {"on_each_member's_sign": {"agree": 3, "disagree": 0}, "on_each_pair's_order": {"agree": 3, "disagree": 0}, "mean_difference": 0.08, "mean_absolute_difference_as_percent_of_the_mean_size": 5.3, "mean_absolute_difference_in_changes_between_members_as_percent_of_their_mean_size": 27.8}, "r²SCAN-D4 against ωB97M-V": {"on_each_member's_sign": {"agree": 3, "disagree": 0}, "on_each_pair's_order": {"agree": 3, "disagree": 0}, "mean_difference": 0.00667, "mean_absolute_difference_as_percent_of_the_mean_size": 8.0, "mean_absolute_difference_in_changes_between_members_as_percent_of_their_mean_size": 36.4}, "B2GP-PLYP-D3(BJ) against ωB97M-V": {"on_each_member's_sign": {"agree": 3, "disagree": 0}, "on_each_pair's_order": {"agree": 3, "disagree": 0}, "mean_difference": 0.0433, "mean_absolute_difference_as_percent_of_the_mean_size": 3.4, "mean_absolute_difference_in_changes_between_members_as_percent_of_their_mean_size": 16.5}, "CCSD(T) against ωB97M-V": {"on_each_member's_sign": {"agree": 3, "disagree": 0}, "on_each_pair's_order": {"agree": 3, "disagree": 0}, "mean_difference": -0.02, "mean_absolute_difference_as_percent_of_the_mean_size": 2.5, "mean_absolute_difference_in_changes_between_members_as_percent_of_their_mean_size": 9.7}}}, {"quantity": "the threshold at 0 K of dissociative ionisation, in eV", "methods_and_checks": ["A threshold is the least energy that an electron has to bring for the parts at rest, with no barrier or resonance calculated, and a negative one means that the step gives out energy. Single points in PySCF, in a triple-zeta basis with diffuse functions (quadruple zeta for CCSD(T)), on ωB97X-D3(BJ) structures, with a shared spin–orbit shift and, unless the value is vertical, zero-point energy. A member may never have been made. Each ion has the lowest form that any start reached. Other isomers weren't searched for, and may lie lower. The check that follows covers only the members that are marked as within it. On 16 measured thresholds of dissociative ionisation (of halomethanes, three hydrides and three carbonyls), ωB97M-V is off by a mean of 0.25 eV (2.1%), which passes the limit of 3% that was set beforehand, as do its trends."], "members": [{"member": "e⁻ + SiEtCl → SiCl⁺ + C2H5 + 2 e⁻", "ωB97M-V": 10.13, "PBE0-D3(BJ)": 10.29, "r²SCAN-D4": 10.16, "B2GP-PLYP-D3(BJ)": 10.16, "CCSD(T)": 10.26}, {"member": "e⁻ + SiEt2Cl → SiEtCl⁺ + C2H5 + 2 e⁻", "ωB97M-V": 10.48, "PBE0-D3(BJ)": 10.54, "r²SCAN-D4": 10.39, "B2GP-PLYP-D3(BJ)": 10.51, "CCSD(T)": 10.66}, {"member": "e⁻ + SiEt3Cl → SiEt2Cl⁺ + C2H5 + 2 e⁻", "ωB97M-V": 10.26, "PBE0-D3(BJ)": 10.17, "r²SCAN-D4": 10.04, "B2GP-PLYP-D3(BJ)": 10.21, "CCSD(T)": 10.38}], "agreement": {"margin": 0.05, "all methods": {"on_each_member's_sign": {"agree": 3, "disagree": 0}, "on_each_pair's_order": {"agree": 2, "disagree": 1}}, "PBE0-D3(BJ) against ωB97M-V": {"on_each_member's_sign": {"agree": 3, "disagree": 0}, "on_each_pair's_order": {"agree": 2, "disagree": 1}, "mean_difference": 0.0433, "mean_absolute_difference_as_percent_of_the_mean_size": 1.0, "mean_absolute_difference_in_changes_between_members_as_percent_of_their_mean_size": 71.4}, "r²SCAN-D4 against ωB97M-V": {"on_each_member's_sign": {"agree": 3, "disagree": 0}, "on_each_pair's_order": {"agree": 2, "disagree": 1}, "mean_difference": -0.0933, "mean_absolute_difference_as_percent_of_the_mean_size": 1.1, "mean_absolute_difference_in_changes_between_members_as_percent_of_their_mean_size": 71.4}, "B2GP-PLYP-D3(BJ) against ωB97M-V": {"on_each_member's_sign": {"agree": 3, "disagree": 0}, "on_each_pair's_order": {"agree": 2, "disagree": 0, "too_close_to_tell": 1}, "mean_difference": 0.00333, "mean_absolute_difference_as_percent_of_the_mean_size": 0.4, "mean_absolute_difference_in_changes_between_members_as_percent_of_their_mean_size": 22.9}, "CCSD(T) against ωB97M-V": {"on_each_member's_sign": {"agree": 3, "disagree": 0}, "on_each_pair's_order": {"agree": 3, "disagree": 0}, "mean_difference": 0.143, "mean_absolute_difference_as_percent_of_the_mean_size": 1.4, "mean_absolute_difference_in_changes_between_members_as_percent_of_their_mean_size": 17.1}}}, {"quantity": "the threshold at 0 K of dissociative attachment, with the electron on what remains, in eV", "methods_and_checks": ["A threshold is the least energy that an electron has to bring for the parts at rest, with no barrier or resonance calculated, and a negative one means that the step gives out energy. Single points in PySCF, in a triple-zeta basis with diffuse functions (quadruple zeta for CCSD(T)), on ωB97X-D3(BJ) structures, with a shared spin–orbit shift and, unless the value is vertical, zero-point energy. A member may never have been made. Each ion has the lowest form that any start reached. Other isomers weren't searched for, and may lie lower. Thresholds of attachment aren't checked against measurements."], "members": [{"member": "e⁻ + SiEtCl → SiCl⁻ + C2H5", "ωB97M-V": 1.9, "PBE0-D3(BJ)": 1.54, "r²SCAN-D4": 1.32, "B2GP-PLYP-D3(BJ)": 1.72, "CCSD(T)": 1.73}, {"member": "e⁻ + SiEt2Cl → SiEtCl⁻ + C2H5", "ωB97M-V": 1.32, "PBE0-D3(BJ)": 1.35, "r²SCAN-D4": 1.22, "B2GP-PLYP-D3(BJ)": 1.37, "CCSD(T)": 1.33}, {"member": "e⁻ + SiEt3Cl → SiEt2Cl⁻ + C2H5", "ωB97M-V": 2.18, "PBE0-D3(BJ)": 2.16, "r²SCAN-D4": 2.01, "B2GP-PLYP-D3(BJ)": 2.19, "CCSD(T)": 2.17}], "agreement": {"margin": 0.05, "all methods": {"on_each_member's_sign": {"agree": 3, "disagree": 0}, "on_each_pair's_order": {"agree": 3, "disagree": 0}}, "PBE0-D3(BJ) against ωB97M-V": {"on_each_member's_sign": {"agree": 3, "disagree": 0}, "on_each_pair's_order": {"agree": 3, "disagree": 0}, "mean_difference": -0.117, "mean_absolute_difference_as_percent_of_the_mean_size": 7.6, "mean_absolute_difference_in_changes_between_members_as_percent_of_their_mean_size": 45.3}, "r²SCAN-D4 against ωB97M-V": {"on_each_member's_sign": {"agree": 3, "disagree": 0}, "on_each_pair's_order": {"agree": 3, "disagree": 0}, "mean_difference": -0.283, "mean_absolute_difference_as_percent_of_the_mean_size": 15.7, "mean_absolute_difference_in_changes_between_members_as_percent_of_their_mean_size": 55.8}, "B2GP-PLYP-D3(BJ) against ωB97M-V": {"on_each_member's_sign": {"agree": 3, "disagree": 0}, "on_each_pair's_order": {"agree": 3, "disagree": 0}, "mean_difference": -0.04, "mean_absolute_difference_as_percent_of_the_mean_size": 4.4, "mean_absolute_difference_in_changes_between_members_as_percent_of_their_mean_size": 26.7}, "CCSD(T) against ωB97M-V": {"on_each_member's_sign": {"agree": 3, "disagree": 0}, "on_each_pair's_order": {"agree": 3, "disagree": 0}, "mean_difference": -0.0567, "mean_absolute_difference_as_percent_of_the_mean_size": 3.5, "mean_absolute_difference_in_changes_between_members_as_percent_of_their_mean_size": 20.9}}}]}